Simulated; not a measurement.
{"formula": "LaCoRuP2", "space_group": "I-4m2", "property": "Bader charges", "method": {"name": "r²SCAN, with Bader's analysis of the density", "program": "our DFT code", "known_error": "In our tests on over 100 crystals, our DFT code's and VASP's mean charges of an element differed by 0.01 e in the median, and by about 0.3 e at most, in perchlorates, where our DFT code's match a calculation with all the electrons."}, "notes": ["A Bader charge is not an oxidation state: in a salt it's usually smaller, and in an alloy it also counts how the atoms share the space.", "Our own script averages the atoms' charges, and gives any maximum of the density on a bond between two like atoms of a non-metal or metalloid to those atoms.", "Electrons between the atoms, as in an electride, count as an atom's unless the density has a maximum there.", "The remaining notes are on the crystal's structure and ground state.", "r²SCAN puts the magnetic metals Cr, Fe and Co too low in energy beside many of their compounds, so one that has been made can seem unstable, most of all where that element is among its competing phases."], "values": {"mean_charges_e": {"La": 1.53, "Co": 0.12, "Ru": -0.2, "P": -0.73}, "mean_basin_volumes_Å3": {"La": 21.5, "Co": 11.5, "Ru": 15.9, "P": 17.9}}, "structure": {"cell": {"a": 3.832, "c": 11.528}, "sites": [["La", "2a", 0, 0, 0], ["Co", "2c", 0, 0.5, 0.25], ["Ru", "2d", 0, 0.5, 0.75], ["P", "4e", 0, 0, 0.3546]], "relaxed_in": "r²SCAN", "starting_structure": "a calculated one from the Alexandria database"}, "ground_state": {"method": "r²SCAN", "program": "our DFT code", "energy_above_hull_meV_per_atom": 20, "magnetic_order": "none"}, "run_times": {"this_property": ["Our DFT code, r²SCAN single point with Bader charges (5 atoms, 972 k-points): 32 s on 4 vCPUs (Intel Xeon)."]}}